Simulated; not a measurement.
{"series": "A free film of a compound in the phase polar orthorhombic (Pca2₁) with (011) faces, 8 layers of cations thick, at its crystal's own lattice, with 2 × (H2O taken up) on each face of the cell", "what_changes": "the compound", "about": "These values are gathered from the members' own records, and the series may have further members that aren't given here. A pair of members is compared in the methods that have both. The methods disagree on it if two put it in opposite orders, each by more than any stated margin, and it's otherwise too close to tell if one is within that margin. Signs are counted likewise. A percentage is null where the mean size is within the margin. Agreement between methods doesn't show that they're right.", "quantities": [{"quantity": "the film's energy over the compound's usual crystal, against free H2O at 0 K, in meV per cation", "methods_and_checks": ["Single points, in VASP unless another code is named, on r²SCAN+rVV10 structures that the learned potential PET-MAD searched, at 0 K with static nuclei. One-shot HSE06 is HSE06's energy and levels on r²SCAN+rVV10's orbitals, without self-consistency. r²SCAN+rVV10's adsorption energies of water, with no vibrations, against 10 heats measured on oxides' powders: 39% off on average (our mark is 25%), and 10 are too large in size; the changes between them are 59% off (mark 50%), and 26 of 33 go the right way. This missed our marks. r²SCAN+rVV10's adsorption energies of water and ammonia, with no vibrations, against 6 from thermal desorption off single faces of TiO2 and MgO: 24% off on average (our mark is 25%), and 5 are too large in size; the changes between them are 40% off (mark 50%), and 6 of 6 go the right way. This met our marks. r²SCAN+rVV10's surface energies with water, against 7 measured on powders: 62% off on average (our mark is 25%), and 0 are too large in size; the changes between them are 92% off (mark 50%), and 13 of 17 go the right way. This missed our marks. A search with twice the effort, from another seed, found a lower form, by over 0.02 J/m², in 3 of 34 films with an ending or moved ions that keep their phase. The largest gain was 0.09 J/m², or 8% of their mean surface energy. The records give the forms so found, but a film with no such start may have missed as much."], "members": [{"member": "HfO2", "note": "Its faces have over 11 μC/cm² of uncancelled charge. The bare film that its change counts from is only metastable, 0.36 J/m² over one that has left the phase, in r²SCAN+rVV10.", "r²SCAN+rVV10": 206.8, "r²SCAN": 179.3, "PBEsol": 155.2, "LDA": 123.2, "one-shot HSE06": 182.5}, {"member": "ZrO2", "note": "A film that we count as having left this phase is 0.09 J/m² lower in r²SCAN+rVV10. Its faces have over 11 μC/cm² of uncancelled charge. The bare film that its change counts from is only metastable, 0.37 J/m² over one that has left the phase, in r²SCAN+rVV10.", "r²SCAN+rVV10": 180.0, "r²SCAN": 154.3, "PBEsol": 135.9, "LDA": 105.1, "one-shot HSE06": 161.5}, {"member": "Hf0.5Zr0.5O2", "note": "A film that we count as having left this phase is 0.04 J/m² lower in r²SCAN+rVV10. Its faces have over 11 μC/cm² of uncancelled charge. The bare film that its change counts from is only metastable, 0.35 J/m² over one that has left the phase, in r²SCAN+rVV10.", "r²SCAN+rVV10": 190.0, "r²SCAN": 163.5, "PBEsol": 143.3, "LDA": 111.5, "one-shot HSE06": 168.9}], "agreement": {"margin": 3.0, "all methods": {"on_each_member's_sign": {"agree": 3, "disagree": 0}, "on_each_pair's_order": {"agree": 3, "disagree": 0}}, "r²SCAN against r²SCAN+rVV10": {"on_each_member's_sign": {"agree": 3, "disagree": 0}, "on_each_pair's_order": {"agree": 3, "disagree": 0}, "mean_difference": -26.6, "mean_absolute_difference_as_percent_of_the_mean_size": 13.8, "mean_absolute_difference_in_changes_between_members_as_percent_of_their_mean_size": 6.7}, "PBEsol against r²SCAN+rVV10": {"on_each_member's_sign": {"agree": 3, "disagree": 0}, "on_each_pair's_order": {"agree": 3, "disagree": 0}, "mean_difference": -47.5, "mean_absolute_difference_as_percent_of_the_mean_size": 24.7, "mean_absolute_difference_in_changes_between_members_as_percent_of_their_mean_size": 28.0}, "LDA against r²SCAN+rVV10": {"on_each_member's_sign": {"agree": 3, "disagree": 0}, "on_each_pair's_order": {"agree": 3, "disagree": 0}, "mean_difference": -79.0, "mean_absolute_difference_as_percent_of_the_mean_size": 41.1, "mean_absolute_difference_in_changes_between_members_as_percent_of_their_mean_size": 32.5}, "one-shot HSE06 against r²SCAN+rVV10": {"on_each_member's_sign": {"agree": 3, "disagree": 0}, "on_each_pair's_order": {"agree": 3, "disagree": 0}, "mean_difference": -21.3, "mean_absolute_difference_as_percent_of_the_mean_size": 11.1, "mean_absolute_difference_in_changes_between_members_as_percent_of_their_mean_size": 21.6}}}, {"quantity": "the film's gap, in eV", "methods_and_checks": ["Single points, in VASP unless another code is named, on r²SCAN+rVV10 structures that the learned potential PET-MAD searched, at 0 K with static nuclei. One-shot HSE06 is HSE06's energy and levels on r²SCAN+rVV10's orbitals, without self-consistency. The crystals' ionisation energies in HSE06, one-shot or self-consistent, against 9 from photoemission on oxides and GaN: 7% off on average (our mark is 10%), and 3 are too large in size; the changes between them are 71% off (mark 50%), and 24 of 27 go the right way. This missed our marks. A search with twice the effort, from another seed, found a lower form, by over 0.02 J/m², in 3 of 34 films with an ending or moved ions that keep their phase. The largest gain was 0.09 J/m², or 8% of their mean surface energy. The records give the forms so found, but a film with no such start may have missed as much. With hydrogen on the faces, the levels depend on which of several nearly tied arrangements is lowest. In 33 of our first 94 watered films with several forms, those within 0.1 eV of each other differed by over 0.5 eV in the vacuum's step, and by up to 1.9 eV, or 30% of an ionisation energy. One-shot gaps are wider than self-consistent ones by 10% in TiO2, 32% in CeO2, and within 5% of them in our other compounds that had both."], "members": [{"member": "HfO2", "note": "Its faces have over 11 μC/cm² of uncancelled charge. The bare film that its change counts from is only metastable, 0.36 J/m² over one that has left the phase, in r²SCAN+rVV10.", "r²SCAN+rVV10": 3.01, "one-shot HSE06": 3.87}, {"member": "ZrO2", "note": "A film that we count as having left this phase is 0.09 J/m² lower in r²SCAN+rVV10. Its faces have over 11 μC/cm² of uncancelled charge. The bare film that its change counts from is only metastable, 0.37 J/m² over one that has left the phase, in r²SCAN+rVV10.", "r²SCAN+rVV10": 3.28, "one-shot HSE06": 4.43}, {"member": "Hf0.5Zr0.5O2", "note": "A film that we count as having left this phase is 0.04 J/m² lower in r²SCAN+rVV10. Its faces have over 11 μC/cm² of uncancelled charge. The bare film that its change counts from is only metastable, 0.35 J/m² over one that has left the phase, in r²SCAN+rVV10.", "r²SCAN+rVV10": 3.24, "one-shot HSE06": 4.24}], "agreement": {"margin": 0.05, "one-shot HSE06 against r²SCAN+rVV10": {"on_each_member's_sign": {"agree": 3, "disagree": 0}, "on_each_pair's_order": {"agree": 2, "disagree": 0, "too_close_to_tell": 1}, "mean_difference": 1.0, "mean_absolute_difference_as_percent_of_the_mean_size": 31.6, "mean_absolute_difference_in_changes_between_members_as_percent_of_their_mean_size": 107.4}}}, {"quantity": "the energy of the change from the bare film, against free H2O at 0 K, in eV for each (H2O taken up)", "methods_and_checks": ["Single points, in VASP unless another code is named, on r²SCAN+rVV10 structures that the learned potential PET-MAD searched, at 0 K with static nuclei. One-shot HSE06 is HSE06's energy and levels on r²SCAN+rVV10's orbitals, without self-consistency. r²SCAN+rVV10's adsorption energies of water, with no vibrations, against 10 heats measured on oxides' powders: 39% off on average (our mark is 25%), and 10 are too large in size; the changes between them are 59% off (mark 50%), and 26 of 33 go the right way. This missed our marks. r²SCAN+rVV10's adsorption energies of water and ammonia, with no vibrations, against 6 from thermal desorption off single faces of TiO2 and MgO: 24% off on average (our mark is 25%), and 5 are too large in size; the changes between them are 40% off (mark 50%), and 6 of 6 go the right way. This met our marks. r²SCAN+rVV10's surface energies with water, against 7 measured on powders: 62% off on average (our mark is 25%), and 0 are too large in size; the changes between them are 92% off (mark 50%), and 13 of 17 go the right way. This missed our marks. A search with twice the effort, from another seed, found a lower form, by over 0.02 J/m², in 3 of 34 films with an ending or moved ions that keep their phase. The largest gain was 0.09 J/m², or 8% of their mean surface energy. The records give the forms so found, but a film with no such start may have missed as much."], "members": [{"member": "HfO2", "note": "Its faces have over 11 μC/cm² of uncancelled charge. The bare film that its change counts from is only metastable, 0.36 J/m² over one that has left the phase, in r²SCAN+rVV10.", "r²SCAN+rVV10": -1.851, "r²SCAN": -1.718, "PBEsol": -1.651, "LDA": -1.996, "one-shot HSE06": -1.563}, {"member": "ZrO2", "note": "A film that we count as having left this phase is 0.09 J/m² lower in r²SCAN+rVV10. Its faces have over 11 μC/cm² of uncancelled charge. The bare film that its change counts from is only metastable, 0.37 J/m² over one that has left the phase, in r²SCAN+rVV10.", "r²SCAN+rVV10": -1.706, "r²SCAN": -1.578, "PBEsol": -1.523, "LDA": -1.868, "one-shot HSE06": -1.454}, {"member": "Hf0.5Zr0.5O2", "note": "A film that we count as having left this phase is 0.04 J/m² lower in r²SCAN+rVV10. Its faces have over 11 μC/cm² of uncancelled charge. The bare film that its change counts from is only metastable, 0.35 J/m² over one that has left the phase, in r²SCAN+rVV10.", "r²SCAN+rVV10": -1.775, "r²SCAN": -1.644, "PBEsol": -1.58, "LDA": -1.924, "one-shot HSE06": -1.502}], "agreement": {"margin": 0.03, "all methods": {"on_each_member's_sign": {"agree": 3, "disagree": 0}, "on_each_pair's_order": {"agree": 3, "disagree": 0}}, "r²SCAN against r²SCAN+rVV10": {"on_each_member's_sign": {"agree": 3, "disagree": 0}, "on_each_pair's_order": {"agree": 3, "disagree": 0}, "mean_difference": 0.131, "mean_absolute_difference_as_percent_of_the_mean_size": 7.4, "mean_absolute_difference_in_changes_between_members_as_percent_of_their_mean_size": 3.4}, "PBEsol against r²SCAN+rVV10": {"on_each_member's_sign": {"agree": 3, "disagree": 0}, "on_each_pair's_order": {"agree": 3, "disagree": 0}, "mean_difference": 0.193, "mean_absolute_difference_as_percent_of_the_mean_size": 10.8, "mean_absolute_difference_in_changes_between_members_as_percent_of_their_mean_size": 11.7}, "LDA against r²SCAN+rVV10": {"on_each_member's_sign": {"agree": 3, "disagree": 0}, "on_each_pair's_order": {"agree": 3, "disagree": 0}, "mean_difference": -0.152, "mean_absolute_difference_as_percent_of_the_mean_size": 8.6, "mean_absolute_difference_in_changes_between_members_as_percent_of_their_mean_size": 11.7}, "one-shot HSE06 against r²SCAN+rVV10": {"on_each_member's_sign": {"agree": 3, "disagree": 0}, "on_each_pair's_order": {"agree": 3, "disagree": 0}, "mean_difference": 0.271, "mean_absolute_difference_as_percent_of_the_mean_size": 15.2, "mean_absolute_difference_in_changes_between_members_as_percent_of_their_mean_size": 24.8}}}, {"quantity": "the vacuum's level beside the polarisation's negative face, over that beside its positive one, in eV", "methods_and_checks": ["Single points, in VASP unless another code is named, on r²SCAN+rVV10 structures that the learned potential PET-MAD searched, at 0 K with static nuclei. One-shot HSE06 is HSE06's energy and levels on r²SCAN+rVV10's orbitals, without self-consistency. It hasn't been checked against measurements. A search with twice the effort, from another seed, found a lower form, by over 0.02 J/m², in 3 of 34 films with an ending or moved ions that keep their phase. The largest gain was 0.09 J/m², or 8% of their mean surface energy. The records give the forms so found, but a film with no such start may have missed as much. With hydrogen on the faces, the levels depend on which of several nearly tied arrangements is lowest. In 33 of our first 94 watered films with several forms, those within 0.1 eV of each other differed by over 0.5 eV in the vacuum's step, and by up to 1.9 eV, or 30% of an ionisation energy."], "members": [{"member": "HfO2", "note": "Its faces have over 11 μC/cm² of uncancelled charge. The bare film that its change counts from is only metastable, 0.36 J/m² over one that has left the phase, in r²SCAN+rVV10.", "r²SCAN+rVV10": 2.43, "r²SCAN": 2.44, "PBEsol": 2.23, "LDA": 2.22}, {"member": "ZrO2", "note": "A film that we count as having left this phase is 0.09 J/m² lower in r²SCAN+rVV10. Its faces have over 11 μC/cm² of uncancelled charge. The bare film that its change counts from is only metastable, 0.37 J/m² over one that has left the phase, in r²SCAN+rVV10.", "r²SCAN+rVV10": 2.05, "r²SCAN": 2.05, "PBEsol": 1.88, "LDA": 1.92}, {"member": "Hf0.5Zr0.5O2", "note": "A film that we count as having left this phase is 0.04 J/m² lower in r²SCAN+rVV10. Its faces have over 11 μC/cm² of uncancelled charge. The bare film that its change counts from is only metastable, 0.35 J/m² over one that has left the phase, in r²SCAN+rVV10.", "r²SCAN+rVV10": 2.14, "r²SCAN": 2.14, "PBEsol": 1.96, "LDA": 1.98}], "agreement": {"margin": 0.05, "all methods": {"on_each_member's_sign": {"agree": 3, "disagree": 0}, "on_each_pair's_order": {"agree": 3, "disagree": 0}}, "r²SCAN against r²SCAN+rVV10": {"on_each_member's_sign": {"agree": 3, "disagree": 0}, "on_each_pair's_order": {"agree": 3, "disagree": 0}, "mean_difference": 0.00333, "mean_absolute_difference_as_percent_of_the_mean_size": 0.2, "mean_absolute_difference_in_changes_between_members_as_percent_of_their_mean_size": 2.6}, "PBEsol against r²SCAN+rVV10": {"on_each_member's_sign": {"agree": 3, "disagree": 0}, "on_each_pair's_order": {"agree": 3, "disagree": 0}, "mean_difference": -0.183, "mean_absolute_difference_as_percent_of_the_mean_size": 8.3, "mean_absolute_difference_in_changes_between_members_as_percent_of_their_mean_size": 7.9}, "LDA against r²SCAN+rVV10": {"on_each_member's_sign": {"agree": 3, "disagree": 0}, "on_each_pair's_order": {"agree": 3, "disagree": 0}, "mean_difference": -0.167, "mean_absolute_difference_as_percent_of_the_mean_size": 7.6, "mean_absolute_difference_in_changes_between_members_as_percent_of_their_mean_size": 21.1}}}, {"quantity": "the polar shift in the film's middle, as a percentage of the crystal's", "methods_and_checks": ["Single points, in VASP unless another code is named, on r²SCAN+rVV10 structures that the learned potential PET-MAD searched, at 0 K with static nuclei. One-shot HSE06 is HSE06's energy and levels on r²SCAN+rVV10's orbitals, without self-consistency. It hasn't been checked against measurements. A search with twice the effort, from another seed, found a lower form, by over 0.02 J/m², in 3 of 34 films with an ending or moved ions that keep their phase. The largest gain was 0.09 J/m², or 8% of their mean surface energy. The records give the forms so found, but a film with no such start may have missed as much. With hydrogen on the faces, the levels depend on which of several nearly tied arrangements is lowest. In 33 of our first 94 watered films with several forms, those within 0.1 eV of each other differed by over 0.5 eV in the vacuum's step, and by up to 1.9 eV, or 30% of an ionisation energy."], "members": [{"member": "HfO2", "note": "Its faces have over 11 μC/cm² of uncancelled charge. The bare film that its change counts from is only metastable, 0.36 J/m² over one that has left the phase, in r²SCAN+rVV10.", "r²SCAN+rVV10": 65.0}, {"member": "ZrO2", "note": "A film that we count as having left this phase is 0.09 J/m² lower in r²SCAN+rVV10. Its faces have over 11 μC/cm² of uncancelled charge. The bare film that its change counts from is only metastable, 0.37 J/m² over one that has left the phase, in r²SCAN+rVV10.", "r²SCAN+rVV10": 61.0}, {"member": "Hf0.5Zr0.5O2", "note": "A film that we count as having left this phase is 0.04 J/m² lower in r²SCAN+rVV10. Its faces have over 11 μC/cm² of uncancelled charge. The bare film that its change counts from is only metastable, 0.35 J/m² over one that has left the phase, in r²SCAN+rVV10.", "r²SCAN+rVV10": 62.0}]}]}